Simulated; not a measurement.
{"formula": "TlSr2MnO5", "space_group": "P4/mmm", "property": "effective masses", "method": {"name": "r²SCAN+U without spin–orbit coupling or phonons, as the bare bands' conductivity masses, averaged over each edge's carriers at 300 K", "program": "The DFT code and BoltzTraP2 26.3.1", "known_error": "We have no test on magnets, whose masses depend strongly on the functional and the U."}, "notes": ["A carrier's mass is the harmonic mean over directions.", "The distance to the next band is the least at one k-point, among the states within 0.1 eV of the edge.", "The moments are held in their order, which a real crystal may have lost at 300 K. Another order, even of nearly the same energy, can halve or double a heavy mass.", "These masses can depend strongly on the U, and with the same U two codes differed by a quarter in one of our tests. Real carriers in such a crystal may hop as small polarons, which are left out.", "The remaining notes are on the crystal's structure and ground state.", "In our tests on oxides, the gap in r²SCAN with a U missed measured ones by 0.5 eV on average, and was about as often too wide as too narrow.", "r²SCAN+U can choose the wrong magnetic order, or give one to a crystal that really has none."], "structure": {"cell": {"a": 3.745, "c": 8.821}, "sites": [["Tl", "1a", 0, 0, 0], ["Sr", "2h", 0.5, 0.5, 0.2844], ["Mn", "1b", 0, 0, 0.5], ["O", "1c", 0.5, 0.5, 0], ["O", "2e", 0, 0.5, 0.5], ["O", "2g", 0, 0, 0.2378]], "relaxed_in": "r²SCAN+U (U = 1.7 eV on Mn)", "starting_structure": "a calculated one, made by putting other elements into a structure from the Materials Project or the Crystallography Open Database and relaxing it with the learned potential PET-OMat"}, "values": {"electron_mass_mₑ": 0.59, "electron_masses_by_direction_mₑ": {"in the ab plane": 0.97, "along c": 0.33}, "electron_density_of_states_mass_mₑ": 1.0, "effective_density_of_conduction_states_at_300_K_per_cm3": 2.6e+19, "distance_to_the_next_conduction_band_of_its_spin_eV": 0.05, "hole_mass_mₑ": 2.5, "hole_masses_by_direction_mₑ": {"in the ab plane": 1.8, "along c": 13}, "hole_density_of_states_mass_mₑ": 7.4, "effective_density_of_valence_states_at_300_K_per_cm3": 5e+20, "distance_to_the_next_valence_band_of_its_spin_eV": 0.43}, "ground_state": {"method": "r²SCAN+U", "program": "dft", "energy_above_hull_meV_per_atom": 41, "magnetic_order": "antiferromagnetic"}, "notes_on_the_results": {"notes": ["The magnetic cell is twice as large as the crystal's primitive cell. That folds the bands, so the next band can be the same one, brought from another wavevector."]}, "run_times": {"this_property": ["r²SCAN+U single point with band energies, 6 runs (18 atoms, 147 k-points, spin-polarised): from 13 s (bands at 30 k-points) to 2.1 min (bands at 320 k-points) on 16 vCPUs, summing to 4.9 min.", "r²SCAN+U single point with band energies (18 atoms, 147 k-points, bands at 1 k-point, spin-polarised): 48 s on 4 vCPUs (Intel Xeon).", "BoltzTraP2, band interpolation and Boltzmann transport (18 atoms, 8 bands, 556 irreducible k-points): 13 s on 4 vCPUs (AMD EPYC).", "Together these used 83 vCPU-minutes."]}}